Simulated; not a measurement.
{"formula": "Ca4IrAg", "space_group": "C2/c", "property": "optical response and colour of a metal", "method": {"name": "r²SCAN", "program": "dft", "known_error": "In our tests on 21 metals, its reflectance near 633 nm missed the measured one by 4 percentage points in the median, but by 19 to 28 in copper, TiN and AuAl₂, and in an earlier test by 38 in VN."}, "notes": ["The spectrum is that of independent particles, without local fields or spin–orbit coupling. The free electrons' damping isn't calculated, but taken as 0.1 eV. The transitions between bands are smeared by 0.1 eV, and their lifetimes, which would smooth peaks and dips, are left out.", "A reflectance is a flat surface's at normal incidence, and the colour is that of its mirror reflection in daylight. They and ε are means over polarisations. The film is free-standing and has that mean ε, and the sunlight is AM1.5G. The sphere is far smaller than the wavelength, and a value for a range is a mean over photon energy.", "The lowest plasmon is taken as the first energy at which ε₁ rises through zero with an ε₂ under 2, or under 5 if that zero is sharp. The strongest peak of energy loss can lie far higher. Over 8 eV ε₁ often grazes zero, so the plasmon can be many eV wide, and another zero could have counted. Its energy hasn't been tested against measurement."], "structure": {"cell": {"a": 9.296, "b": 13.641, "c": 6.404, "beta": 121.15}, "sites": [["Ca", "8f", 0.1156, 0.1691, 0.086], ["Ca", "8f", 0.2125, 0.4377, 0.2898], ["Ir", "4e", 0, 0.0008, 0.25], ["Ag", "4e", 0, 0.637, 0.25]], "relaxed_in": "r²SCAN", "starting_structure": "a calculated one from the Alexandria database"}, "values": {"unscreened_plasma_energy_of_free_electrons_eV": 2.89, "least_unscreened_plasma_energy_over_polarisations_eV": 2.59, "polarisation_of_plasmon_and_onset": "in the direction in which the crystal conducts best", "lowest_plasmon_eV": 8.96, "interband_onset_eV": null, "reflectance_percent": {"450 nm": 46, "550 nm": 56, "633 nm": 59, "650 nm": 60}, "permittivity_at_633_nm": {"ε1": -6.2, "ε2": 10}, "interband_ε2": {"0.5 eV": 60, "0.75 eV": 45, "1 eV": 31, "1.25 eV": 23, "1.5 eV": 17, "2 eV": 9.8, "3 eV": 5.2, "5 eV": 3.6}, "plasmonic_quality_−ε1/ε2_at_633_nm": 0.62, "colour_CIELAB": {"L*": 80, "a*": -1, "b*": 10, "C*": 10}, "sunlight_absorbed_by_an_opaque_piece_percent": 39, "daylight_through_a_10_nm_film_percent": 44, "width_of_hyperbolic_range_eV": 0.0, "absorption_of_a_small_sphere_in_water_um2_per_um3": {"400 to 700 nm": 37, "700 to 1350 nm": 6.7}, "mean_interband_ε2_from_800_to_2500_nm": 33}, "ground_state": {"method": "r²SCAN", "program": "dft", "energy_above_hull_meV_per_atom": 1, "magnetic_order": "none"}, "notes_on_the_results": {"notes": ["The free electrons' plasma energy is 2.89 eV (3.4 at 15° from c, 2.6 at 16° from a and 2.6 along b). The plasmon is given for light polarised in the direction in which the crystal conducts best. That polarisation's ε₁ first rises through zero at 4.25 eV, but with an ε₂ of 2.9 that is too damped to count as a plasmon. With such a loss a zero counts only if its width is under a fifth of its energy, and this one's width is 1.21 eV. The lowest zero that is sharp, or has little loss, is the plasmon at 8.96 eV.", "For light polarised in the direction in which the crystal conducts best, the ε₂ of the transitions between bands is already over 1 at 0.3 eV, the lowest energy that is looked at, so no onset is given. A clear window, in which it stays under 1 just above the plasmon, is looked for only where the plasmon lies under 5 eV.", "At 633 nm, depending on the polarisation, the reflectance runs from 56 to 64%, a contrast of 8 points.", "Between 0.5 and 5 eV, a small sphere of it in water absorbs with its most prominent peak at 3.76 eV, where its cross-section for each volume is 77 μm² per μm³ and ε is −2.3 + 3.1i for the polarisation that absorbs most. The sphere's plasmon needs ε₁ near −3.5 and a small ε₂.", "From 3.81 eV to 4.58 eV, ε₁ is negative for one polarisation and positive for another. But to count as hyperbolic it has to be larger in size than ε₂ in both, and no such range is 0.05 eV wide. Within that stretch it comes nearest at 4.34 eV, where ε is −0.61 + 4.2i at 11° from a and 0.59 + 4.1i at 42° from c."]}, "run_times": {"this_property": ["r²SCAN single point with independent-particle optics (12 atoms, 192 k-points, 48-point k-mesh for the optics, 223 bands, k·p interpolation between the k-points): 63 s on 16 vCPUs (AMD EPYC)."]}}